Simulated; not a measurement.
{"formula": "Y2W3O12", "space_group": "Pbcn", "property": "elastic stiffness", "method": {"name": "r²SCAN, from the stresses under strains of about 1% with the atoms relaxed, at 0 K", "program": "dft", "known_error": "In our tests of r²SCAN on semiconductors and insulators without moments, the bulk modulus was typically 6% from the measured one (167 crystals), and the shear modulus 4%, mostly too high (57)."}, "notes": ["The constants are the independent ones, in Voigt's notation, with x along a and y in the plane of a and b.", "The first three moduli are a polycrystal's, as Hill's means of Reuss's and Voigt's bounds, and they give the sound speeds and the Debye temperature. The hydrostatic bulk modulus is a single crystal's, in the limit of zero pressure. The minimum conductivity is Cahill's estimate of what vibrations alone would carry in the same solid fully disordered, at high temperature, and isn't the crystal's.", "An elastically stable crystal can still have unstable vibrations.", "The values leave out spin–orbit coupling.", "The remaining notes are on the crystal's structure and ground state.", "A real form can lie above another if it is made at high pressure or temperature. DFT can also misrank two forms, as r²SCAN puts rutile above anatase, and hcp Co above bcc.", "In a wide-gap oxide of Ti, V, Nb, Ta, Mo or W, the gap in r²SCAN is typically 0 to 15% below the measured edge of absorption, by our tests."], "caution": "The crystal's structure or ground state is in some doubt; see the notes after the results.", "values": {"bulk_modulus_GPa": 34.3, "shear_modulus_GPa": 17.1, "young_modulus_GPa": 44.0, "poisson_ratio": 0.29, "elastically_stable": true, "elastic_constants_GPa": {"C11": 42.1, "C12": 12.0, "C13": 12.4, "C22": 75.6, "C23": 47.5, "C33": 78.1, "C44": 26.6, "C55": 11.5, "C66": 12.7}, "density_g_per_cm3": 4.27, "hydrostatic_bulk_modulus_GPa": 30.9, "bulk_modulus_bounds_GPa": [30.9, 37.7], "shear_modulus_bounds_GPa": [15.8, 18.4], "universal_anisotropy_index": 1.1, "bulk_over_shear_modulus": 2.01, "young_moduli_along_x_y_z_GPa": [39.7, 46.2, 47.7], "linear_compressibilities_along_x_y_z_per_TPa": [20.2, 6.46, 5.66], "longitudinal_sound_speed_km_per_s": 3.66, "transverse_sound_speed_km_per_s": 2.0, "mean_sound_speed_km_per_s": 2.23, "debye_temperature_K": 241, "minimum_lattice_thermal_conductivity_W_per_m_K": 0.56}, "measured": ["Measured: density 4.4 g/cm³."], "structure": {"cell": {"a": 14.05, "b": 10.05, "c": 10.158}, "sites": [["Y", "8d", 0.1179, 0.2508, 0.032], ["W", "4c", 0, 0.5256, 0.25], ["W", "8d", 0.143, 0.1085, 0.3844], ["O", "8d", 0.0329, 0.1802, 0.431], ["O", "8d", 0.0616, 0.3727, 0.8646], ["O", "8d", 0.0831, 0.4232, 0.1662], ["O", "8d", 0.139, 0.0658, 0.9121], ["O", "8d", 0.1627, 0.1394, 0.2145], ["O", "8d", 0.236, 0.18, 0.4794]], "relaxed_in": "r²SCAN", "starting_structure": "a calculated one from the Materials Project"}, "ground_state": {"method": "r²SCAN", "program": "dft", "energy_above_hull_meV_per_atom": 17, "magnetic_order": "none"}, "notes_on_the_results": {"notes": ["The remaining notes are on the crystal's structure and ground state.", "The crystal lies 17 meV per atom above another structure of this formula, one built by analogy in space group C2/c."]}, "run_times": {"this_property": ["r²SCAN relaxation in a fixed cell for the elastic constants, 7 runs (68 atoms, 18 k-points): from 57 s (3 steps) to 2.4 min (5 steps) on 16 vCPUs, summing to 11 min."]}}